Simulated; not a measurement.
{"formula": "Ga4AlSb5", "space_group": "R3m", "property": "point defect", "of": {"defect": "interstitial Ga"}, "method": {"name": "r²SCAN+rVV10 supercell at one k-point, searched from several starting structures in PBEsol, corrected for its size, and set against HSE06's band edges", "program": "VASP 6.6.1, with our DFT code for the band edges and the permittivity, and pydefect 0.10.1 for the correction", "known_error": "This sort of defect wasn't checked systematically, but donors' levels deeper than 0.1 eV were 0.4 eV from measured ones on average, and anion vacancies' 0.6 eV; formation energies were 0.5 eV off for Schottky and Frenkel pairs, nearly all in halides, and a like calculation of neutral oxygen vacancies was 0.8 eV off."}, "notes": ["Charges from +3 to +1 were calculated, in a supercell of 70 atoms whose images lie 11.4 Å apart. There, at one mean-value k-point, away from Γ, VASP relaxed six defect structures with PBEsol, and then, with r²SCAN+rVV10, the best at each charge that the defect held. A relaxation stops, often at its first step in the second functional, once it is predicted to gain under 4 meV more in the first or 8 meV in the second, and that gain is counted. One that runs out of steps may have up to 50 meV left. The size correction (after Kumagai and Oba) uses a static permittivity of 15.0 to 15.2 by axis.", "Only its likeliest places were calculated, so a lower one may have been missed. Only the nearest neighbours are listed, so longer bonds may be left out.", "The remaining notes are on the crystal's structure and ground state.", "Without spin–orbit coupling, a narrow gap in r²SCAN+rVV10 of a compound of Sb, Te, Hg or Tl can be too wide as well as too narrow.", "With spin–orbit coupling a gap in r²SCAN+rVV10 is usually too narrow, so it needn't be nearer the real one than the gap without."], "caution": "Some of these results are doubtful; see the notes after them.", "values": {"host_band_gap_eV": 0.96, "stable_charges": [1, 0], "further_charges_may_be_stable": true, "transition_levels": [{"charges": "+1/0", "above_valence_band_eV": 0.96, "below_conduction_band_eV": 0.0, "kind": "shallow donor"}], "formation_energy_with_fermi_level_at_valence_band_top_eV": {"+1": 1.42, "0": 2.38}, "formation_energy_with_fermi_level_in_mid_gap_eV": 1.91, "growth_for_these_energies": {"favours_the_defect": "most", "chemical_potentials_from_elements_at_0_K_eV": {"Ga": 0.0}, "in_equilibrium_with": ["elemental Ga"]}, "opposite_growth": {"chemical_potentials_from_elements_at_0_K_eV": {"Ga": -0.41}, "in_equilibrium_with": ["elemental Sb", "solid GaSb from the Materials Project"], "adds_to_formation_energy_eV": 0.41}}, "structure": {"cell": {"a": 4.325, "c": 52.961}, "sites": [["Ga", "3a", 0, 0, 0], ["Ga", "3a", 0, 0, 0.2004], ["Ga", "3a", 0, 0, 0.3998], ["Ga", "3a", 0, 0, 0.6002], ["Al", "3a", 0, 0, 0.8], ["Sb", "3a", 0, 0, 0.0499], ["Sb", "3a", 0, 0, 0.2503], ["Sb", "3a", 0, 0, 0.4498], ["Sb", "3a", 0, 0, 0.6501], ["Sb", "3a", 0, 0, 0.8504]], "relaxed_in": "r²SCAN+rVV10", "starting_structure": "a guess, made by putting other elements into another crystal's structure, and relaxing or resizing it with learned potentials"}, "ground_state": {"method": "r²SCAN+rVV10", "program": "our DFT code", "energy_above_hull_meV_per_atom": 1, "magnetic_order": "none"}, "notes_on_the_results": {"notes": ["Aligned by the mean electrostatic potential, HSE06's valence-band top lies 0.15 eV below r²SCAN+rVV10's, and its conduction-band bottom 0.21 eV above r²SCAN+rVV10's, whose gap is 0.60 eV with the supercell's settings. These values leave out spin–orbit coupling, which narrows the ground state's gap by 0.21 eV. Unless it is said below, a deep level stays put while those edges move, so its depth changes by that edge's shift.", "The level (+1/0) is shallow: no supercell had that charge, and a hydrogen-like model with a calculated band mass of 0.078 free-electron masses binds it by under 0.01 eV.", "At a charge of +1, it has 4 Sb at 2.78 to 2.82 Å, 3 Al at 3.05 to 3.09 Å and 3 Ga at 3.09 to 3.16 Å.", "No run was made at a charge of 0, so a deeper state there isn't ruled out. No run was made at a negative charge, since the search stops where PBEsol shows no level of the defect's own for more electrons, so such a state isn't ruled out."]}, "run_times": {"this_property": ["Our DFT code, r²SCAN single point, 2 runs (10 atoms): 9 s (49 k-points) and 15 s (169 k-points) on 4 vCPUs (AMD EPYC).", "Our DFT code, r²SCAN single point with band energies, 3 runs (10 atoms, 100 k-points): from 14 s (bands at 7 k-points) to 27 s (bands at 55 k-points) on 4 vCPUs (AMD EPYC), summing to 57 s.", "Our DFT code, HSE06 single point with band energies (10 atoms, 64 k-points, bands at 2 k-points): 2.0 min on 16 vCPUs (AMD EPYC).", "Our DFT code, r²SCAN DFPT Γ-point phonons, permittivity and Born charges with their ground state (10 atoms, 169 k-points, further k-points of its own for the field's response): 4.4 min on 16 vCPUs (AMD EPYC).", "pydefect, finite-size charge corrections, 7 runs: 2 s each on 4 vCPUs (AMD EPYC), summing to 14 s.", "Its runs, timed or not, include those on the perfect crystal, and any on an element, but not those behind its hull of competing phases."]}}